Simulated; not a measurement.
{"formula": "Mg2Si", "space_group": "Fm-3m", "property": "relaxed structure and ground state", "method": {"name": "BLYP", "program": "dft", "in_general": "The crystal is relaxed with density functional theory in a plane-wave PAW code, using BLYP, a GGA functional, with spin. DFT starts from a learned potential's guess (PET-MAD or PET-OMat) where that lies near the starting structure, and from the starting structure too where the guess goes far. A few collinear magnetic orders are tried wherever a moment survives, and the relaxation keeps the starting symmetry unless such an order lowers it. All this is at 0 K, for perfectly ordered crystals, without zero-point energy, spin–orbit coupling, a Hubbard U or long-range dispersion forces."}, "values": {"volume_Å3_per_atom": 21.97, "density_g_per_cm3": 1.93, "formation_energy_eV_per_atom": -0.243, "band_gap_eV": 0.37, "least_direct_gap_eV": 1.79, "magnetic_order": "none"}, "structure": {"cell": {"a": 6.412}, "sites": [["Mg", "8c", 0.25, 0.25, 0.25], ["Si", "4a", 0, 0, 0]], "relaxed_in": "BLYP", "starting_structure": "a measured one from the Crystallography Open Database", "before_relaxation": {"space_group": "Fm-3m", "cell": {"a": 6.35}, "sites": [["Mg", "8c", 0.25, 0.25, 0.25], ["Si", "4a", 0, 0, 0]]}}, "measured": ["Measured at an unlisted temperature: a = 6.350 Å (Zeitschrift für Metallkunde 66, 605, 1975; COD 1537740). The relaxed volume is 3.0% larger."], "notes_on_the_results": {"notes": ["Relaxed Mg₂Si: space group Fm-3m, 3 atoms in the primitive cell, 21.97 Å³ per atom, 1.93 g/cm³", "Neighbours: Mg has 4 Si at 2.78 Å and 6 Mg at 3.21 Å. Si has 8 Mg at 2.78 Å [cube].", "Formation energy: −0.243 eV per atom, from hcp Mg (space group P6_3/mmc) and Si (space group Fd-3m).", "Magnetism: no moments survive from a start with parallel spins.", "Band gap (BLYP): 0.37 eV, indirect, from Γ to X. The least direct gap is 1.79 eV, at Γ."]}, "run_times": {"this_calculation": ["BLYP single point, 2 runs (3 atoms): 1 s (5×5×5 k-mesh, spin-polarised) and 7 s (8×8×8 k-mesh) on 4 vCPUs (Intel Xeon).", "BLYP relaxation (3 atoms, 7×7×7 k-mesh, 4 steps): 16 s on 4 vCPUs (Intel Xeon).", "BLYP single point with band energies, 5 runs (3 atoms, 7×7×7 k-mesh): from 1 s (bands at 72 k-points) to 1 s (bands at 11 k-points) on 4 vCPUs (Intel Xeon), summing to 5 s.", "Together these used 1.9 vCPU-minutes."]}}